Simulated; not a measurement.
{"formula": "Na6MnCl8", "space_group": "Fm-3m", "property": "effective masses", "method": {"name": "r²SCAN+U without spin–orbit coupling or phonons, as the bare bands' conductivity masses, averaged over each edge's carriers at 300 K", "program": "The DFT code and BoltzTraP2 26.3.1"}, "notes": ["The distance to the next band is the least at one k-point, among the states within 0.1 eV of the edge.", "The masses are averaged over magnetic domains.", "The moments are held in their order, which a real crystal may have lost at 300 K. Another order, even of nearly the same energy, can halve or double a heavy mass.", "These masses can depend strongly on the U, and with the same U two codes differed by a quarter in one of our tests. Real carriers in such a crystal may hop as small polarons, which are left out.", "The remaining notes are on the crystal's structure and ground state.", "In our tests on five chlorides and bromides, the gap in r²SCAN with a U was up to 1.5 eV too narrow.", "r²SCAN+U can choose the wrong magnetic order, or give one to a crystal that really has none."], "caution": "Some of these results are doubtful; see the notes after them.", "structure": {"cell": {"a": 11.17}, "sites": [["Na", "24d", 0, 0.25, 0.25], ["Mn", "4a", 0, 0, 0], ["Cl", "8c", 0.25, 0.25, 0.25], ["Cl", "24e", 0.2299, 0, 0]], "relaxed_in": "r²SCAN+U (U = 1.7 eV on Mn)", "starting_structure": "a measured one from the Crystallography Open Database"}, "values": {"electron_mass_mₑ": 19, "electron_density_of_states_mass_mₑ": 13, "effective_density_of_conduction_states_at_300_K_per_cm3": 1.1e+21, "distance_to_the_next_conduction_band_of_its_spin_eV": 0.0, "hole_mass_mₑ": 4.4, "hole_density_of_states_mass_mₑ": 4.6, "effective_density_of_valence_states_at_300_K_per_cm3": 2.5e+20, "distance_to_the_next_valence_band_of_its_spin_eV": 0.03}, "ground_state": {"method": "r²SCAN+U", "program": "dft", "energy_above_hull_meV_per_atom": 0, "magnetic_order": "antiferromagnetic", "kind_of_order_is_decided_in_this_method": false}, "notes_on_the_results": {"notes": ["Two bands of one spin meet at the conduction bottom.", "The magnetic cell is twice as large as the crystal's primitive cell. That folds the bands, so the next band can be the same one, brought from another wavevector.", "The remaining notes are on the crystal's structure and ground state.", "The magnetic order is undecided, since the lowest states are too close to rank with confidence. The spins lie 7.9 Å or more apart and hardly couple, so they would be paramagnetic at all but the lowest temperatures.", "The gap depends on the order: in r²SCAN+U and on the same k-points, another state, with a net moment of 5.0 μB per formula unit, has a gap that is 0.13 eV narrower."], "on_the_method": {"known_error": "We have no test on magnets or on bands as narrow as its electrons' and holes', whose masses depend strongly on the functional and the U, and whose real carriers often hop as small polarons."}}, "run_times": {"this_property": ["r²SCAN+U single point with band energies, 7 runs (30 atoms, 64 k-points, spin-polarised): from 11 s (bands at 1 k-point) to 2.2 min (bands at 320 k-points) on 16 vCPUs (AMD EPYC), summing to 6.7 min.", "BoltzTraP2, band interpolation and Boltzmann transport (30 atoms, 12 bands, 229 irreducible k-points): 4 s on 4 vCPUs (Intel Xeon).", "Together these used 1.8 vCPU-hours."]}}